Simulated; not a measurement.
{"formula": "CsBiMgI6", "space_group": "P312", "property": "Bader charges", "method": {"name": "r²SCAN+rVV10, with Bader's analysis of the density", "program": "our DFT code", "known_error": "In our tests on over 100 crystals, our DFT code's and VASP's mean charges of an element differed by 0.01 e in the median, and by about 0.3 e at most, in perchlorates, where our DFT code's match a calculation with all the electrons."}, "notes": ["A Bader charge is not an oxidation state: in a salt it's usually smaller, and in an alloy it also counts how the atoms share the space.", "Our own script averages the atoms' charges, and gives any maximum of the density on a bond between two like atoms of a non-metal or metalloid to those atoms.", "The values leave out spin–orbit coupling.", "The remaining notes are on the crystal's structure and ground state.", "Without spin–orbit coupling, the gap in r²SCAN+rVV10 of a compound of Pb, Bi or Po can be far wider than the real one, as it is in PbTe and Bi₂Te₃.", "With spin–orbit coupling a gap in r²SCAN+rVV10 is usually too narrow, so it needn't be nearer the real one than the gap without."], "structure": {"cell": {"a": 7.677, "c": 8.537}, "sites": [["Cs", "1a", 0, 0, 0], ["Bi", "1d", "1/3", "2/3", 0.5], ["Mg", "1f", "2/3", "1/3", 0.5], ["I", "6l", 0.3716, 0.0158, 0.2968]], "relaxed_in": "r²SCAN+rVV10", "starting_structure": "a calculated one from the Alexandria database"}, "values": {"mean_charges_e": {"Cs": 0.84, "Bi": 1.22, "Mg": 1.68, "I": -0.62}, "mean_basin_volumes_Å3": {"Cs": 40.9, "Bi": 24.4, "Mg": 6.6, "I": 53.1}}, "ground_state": {"method": "r²SCAN+rVV10", "program": "our DFT code", "energy_above_hull_meV_per_atom": 57, "magnetic_order": "none"}, "notes_on_the_results": {"notes": ["The basins leave out 10% of the cell, where the density is under 0.001 electrons per bohr³."]}, "run_times": {"this_property": ["Our DFT code, r²SCAN+rVV10 single point with Bader charges (9 atoms, 5×5×5 k-mesh): 31 s on 4 vCPUs (AMD EPYC)."]}}